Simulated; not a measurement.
{"formula": "NbCrGe", "space_group": "P-62m", "property": "surface energy and work function", "of": {"face": "(1 1 -2 1)", "terminations": ["2 Ge, with 2 Nb at 0.21 Å beneath it as cut", "CrGe, with Nb at 0.42 Å beneath it as cut"]}, "method": {"name": "r²SCAN on a slab", "program": "dft", "known_error": "In our r²SCAN tests on four faces of Fe and Ni, work functions were 0.25 to 1.0 eV too low, and Fe's mean surface energy matched measurement; other magnets' are untested."}, "notes": ["The slab was started in the crystal's magnetic order, and no other was tried at the face.", "The surface stress is rough: in our test on one face of a metal, it went from 0.8 to 1.9 N/m with the mesh and the thickness.", "The moments are sizes, for each element's outermost atoms, however deep those lie. Each is within a sphere whose radius is about 0.4 of its atom's shortest bond, so a change in that bond at the face changes the value by that alone.", "The cut breaks 15.9 Nb–Cr (2.88 to 3.02 Å), 12.3 Nb–Ge (2.71 to 2.75 Å), 8.8 Cr–Ge (2.47 to 2.53 Å), 7.0 Nb–Nb (3.45 Å) and 3.5 Cr–Cr (2.85 Å) bonds per nm², for the two new faces together.", "The slab's two sides differ, so its energy and stress are their means, and any pair of numbers is in the order of the terminations.", "The slab is bare and stoichiometric. A learned potential (PET-OMat) chose its cut and starting positions, from which r²SCAN relaxed it, with its middle held. A reconstruction may have been missed, and no other thickness was tried.", "The remaining notes are on the crystal's structure and ground state.", "r²SCAN puts the magnetic metals Cr, Fe and Co too low in energy beside many of their compounds, so one that has been made can seem unstable, most of all where that element is among its competing phases.", "r²SCAN can give a metal moments that are too large, or that the real one lacks, and can choose the wrong order.", "r²SCAN's large moments on Cr made several metals' volumes over 5% too large in our tests."], "caution": "The crystal's structure or ground state is in some doubt; see the notes after the results.", "values": {"mean_surface_energy_J_per_m2": 1.85, "work_function_eV": [4.54, 4.52], "mean_tensile_surface_stress_averaged_over_directions_N_per_m": 2.0, "outer_atoms_move_out_from_slab_middle_A": [{"Ge": 0.05}, {"Cr": -0.18, "Ge": 0.26}], "moment_within_spheres_of_topmost_atoms_μB": [{"Nb": 0.63, "Cr": 3.0}, {"Nb": 0.89, "Cr": 3.14}], "their_moment_within_spheres_in_the_crystal_μB": [{"Nb": 0.41, "Cr": 2.68}, {"Nb": 0.41, "Cr": 2.68}]}, "structure": {"cell": {"a": 6.617, "c": 3.686}, "sites": [["Nb", "3f", 0.4159, 0, 0], ["Cr", "3g", 0.7512, 0, 0.5], ["Ge", "1a", 0, 0, 0], ["Ge", "2d", "1/3", "2/3", 0.5]], "relaxed_in": "r²SCAN", "starting_structure": "a calculated one from the Materials Project", "slab": {"atoms": 45, "thickness_A": 12.3, "surface_cell": {"a": 7.57, "b": 7.57, "gamma": 98.3}}}, "ground_state": {"method": "r²SCAN", "program": "dft", "energy_above_hull_meV_per_atom": 13, "magnetic_order": "ferromagnetic"}, "notes_on_the_results": {"notes": ["The remaining notes are on the crystal's structure and ground state.", "Learned potentials relaxed some other structures of this formula and put them higher, and DFT didn't calculate them, so one may still be lower."]}, "run_times": {"this_property": ["The learned potential PET-OMat, first guess at the structure, which DFT may not use (9 atoms): 9 s on 4 vCPUs (Intel Xeon).", "The learned potential PET-OMat, screening and relaxations of candidate slabs, 3 runs (at most 96 atoms): from 33 s (1 face) to 2.3 min (11 faces) on 16 vCPUs, summing to 3.8 min.", "r²SCAN relaxation in a fixed cell (45 atoms, 25 k-points, spin-polarised, cell with vacuum, 5 steps): 8 s on one H100 GPU.", "r²SCAN single point (45 atoms, 64 k-points, spin-polarised, cell with vacuum): 4.7 min on 16 vCPUs (AMD EPYC).", "r²SCAN single point (9 atoms, 1,728 k-points, spin-polarised): 3.3 min on 4 vCPUs (Intel Xeon 6975P-C).", "r²SCAN relaxation in a fixed cell, 2 runs (spin-polarised, cell with vacuum, 5 steps): 55 s (18 atoms, 60 k-points) and 1.7 min (36 atoms, 36 k-points) on 16 vCPUs (Intel Xeon).", "r²SCAN single point, 4 runs (spin-polarised): from 11 s (9 atoms, 1,458 k-points) to 1.7 min (36 atoms, 81 k-points, cell with vacuum) on 16 vCPUs, summing to 4.3 min.", "Together these used 4.3 vCPU-hours and 8 s of an H100.", "These runs were for 3 cuts of its faces together."]}}